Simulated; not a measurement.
{"formula": "KMgAlF6", "space_group": "Imma", "property": "refractive index and optical absorption", "method": {"name": "r²SCAN by independent particles, moved to HSE06's gap, without excitons, local fields, phonons or spin–orbit coupling", "program": "dft", "known_error": "In our tests on 54 crystals with direct gaps over 1.2 eV, it missed the refractive index measured below the gap by 3% on average, while Abbe numbers were about a quarter too high, and absorption near the edge was often only half the measured."}, "notes": ["The onsets rest on HSE06's gap, which is too narrow in such halides, and leave out excitons, which lower a real edge and so take back part of that error. In our tests on five, that gap lay from 1.5 eV under the measured edge of absorption to 0.3 above it.", "The remaining notes are on the crystal's structure and ground state.", "The gap of a halide in r²SCAN is typically 25 to 35% too narrow, by our tests."], "caution": "The crystal's structure or ground state is in some doubt; see the notes after the results.", "structure": {"cell": {"a": 6.983, "b": 7.051, "c": 9.922}, "sites": [["K", "4e", 0, 0.25, 0.6398], ["Mg", "4a", 0, 0, 0], ["Al", "4c", 0.25, 0.25, 0.25], ["F", "4e", 0, 0.25, 0.3011], ["F", "4e", 0, 0.25, 0.9161], ["F", "16j", 0.2072, 0.069, 0.1275]], "relaxed_in": "r²SCAN", "starting_structure": "a calculated one from the Alexandria database"}, "values": {"refractive_index_at_long_wavelengths": 1.35, "electronic_permittivity": 1.82, "refractive_index_at_589_nm": 1.35, "refractive_index_at_589_nm_by_polarisation": {"along a": 1.36, "along b": 1.35, "along c": 1.35}, "birefringence_at_long_wavelengths": 0.004, "birefringence_at_589_nm": 0.004, "abbe_number": 130, "onset_of_direct_absorption_at_1_per_μm_eV": 9.13, "onset_above_band_gap_eV": 0.41, "onset_of_direct_absorption_at_10_per_μm_eV": 10.04, "direct_absorption_at_589_nm_per_μm": 0, "efficiency_of_an_ideal_solar_cell_0.5_μm_thick_by_direct_absorption_percent": 0.0}, "ground_state": {"method": "r²SCAN", "program": "dft", "energy_above_hull_meV_per_atom": 10, "magnetic_order": "none"}, "notes_on_the_results": {"notes": ["Every transition is moved up by 1.33 eV, which makes the least direct gap 8.94 eV, as in HSE06. The band gap in HSE06 is 8.72 eV, and without phonons nothing is absorbed between the two.", "The transition across r²SCAN's least direct gap, at Γ, is forbidden or nearly so: its Kane energy 2|p|²/m is under 0.01 eV. The first transition at that point whose mean Kane energy is 1 eV or more lies 0.25 eV higher.", "Some polarisation reaches 1 per μm at 9.01 eV, and at 9.18 eV all of them do, a spread of 0.18 eV. By axis, it is first reached at 9.01 eV along a, 9.18 eV along b and 9.18 eV along c.", "Up to 16 eV, the mean ε₂, smoothed by 0.1 eV, has peaks of 1.1 at 12.9 eV and 0.77 at 15.4 eV.", "The remaining notes are on the crystal's structure and ground state.", "The crystal lies 10 meV per atom above another structure of this formula, one built by analogy with a form of KCuAlF₆, in space group Pnma."]}, "run_times": {"this_property": ["HSE06 single point with band energies (18 atoms, 3×3×3 k-mesh, bands at 6 k-points): 11 s on 16 vCPUs (AMD EPYC).", "r²SCAN single point with independent-particle optics (18 atoms, 4×4×4 k-mesh, 129 bands, k·p interpolation between the k-points): 92 s on 4 vCPUs (Intel Xeon).", "r²SCAN single point with independent-particle optics (18 atoms, 4×4×4 k-mesh, 1 k-point for the optics, 43 empty bands): 36 s on 4 vCPUs (Intel Xeon).", "Together these used 11 vCPU-minutes."]}}